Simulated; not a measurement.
{"material": "amorphous Al₀.₇Y₀.₃O₁.₅ on GaN", "family": "amorphous insulators on GaN and silicon carbide", "design": {"channel": "GaN", "host": "Al", "guest": "Y", "share": 0.3, "nitrogen": 0}, "what": "one periodic stack of amorphous Al₀.₇Y₀.₃O₁.₅ and GaN(0001), with two interfaces", "formula": "Al35Ga120Y15H18N120O84", "method": "Quenched from the melt with the learned potential PET-MAD, and partly relaxed in r²SCAN with the channel's inner planes held. The barriers use this stack's line-up, HSE06 edges for the channel, and dielectric-dependent PBE0 edges for the vibrating glass. The channel is two mirrored halves, whose backs are capped with hydrogen and face each other across a gap.", "check_against_measurements": {"summary": "Barriers for holes were compared with 18 photoemission values from three groups, mostly of simple oxides on GaN. A change of insulator within one group's values was 0.63 eV off, against 1.03 eV for predicting no change, but among the metal oxides alone it was hardly better than predicting no change. Barriers for electrons failed the same check (1.6 eV off, no better than no change), and oxynitrides, the interface's own dipole and the other properties are unchecked.", "properties": {"barrier for holes": {"bar": "missed, with an error in a change of 0.63 eV, where 0.5 was allowed and predicting no change gives 1.03", "least_change_taken_as_resolved": "0.65 eV"}}, "failed": {"barrier for electrons": "an error in a change of 1.63 eV, against a bar of 0.50 and 1.60 for predicting no change"}}, "known_limit": "Against 12 measured cases on GaN and SiC, ten of this method's conduction edges were within about 0.8 eV, as often high as low. MgO's was about 3 eV too low, and that of an oxide of Al and Ti 1.5 eV too high. So a change in the barrier for electrons between insulators was no better than predicting none.", "caveats": ["By our own rule, a cell is partly crystallised if its cations' strongest Bragg peak is over half a perfect crystal's. Glassy ones have 0.15 to 0.4 of it, and some lie between.", "The hybrid's gaps of these glasses can miss those of real films by about 2 eV either way. Silica's is 9.9 eV against a measured 8.9 (Afanas'ev and Stesmans, 2000), and MgO's barriers on GaN are 2.3 eV for holes and 0.1 for electrons, against a measured 1.2 and 2.8 (Supardan and colleagues, 2019)."], "against_photoemission": "This very pair wasn't compared. In the check's Al₂O₃ on GaN, the insulator's conduction edge over the channel's valence edge is 0.13 eV above the median of 3 series of measurements (whose values span 0.8 eV), and the barrier for holes is within 0.1 eV of the median of 2 series of measurements (whose values span 0.8 eV). This design may miss by another amount.", "quench_ps": 13.8, "partly_crystallised": false, "strongest_bragg_peak_of_the_cations": 0.164, "barriers_ev": {"electrons": 2.335, "holes": 1.084}, "r2scan_gap_at_one_k_point_ev": 2.166, "largest_force_left_ev_angstrom": 0.096, "structure_from_learned_potential": {"lattice_angstrom": [[9.567, 5.524, 0.0], [-9.567, 5.524, 0.0], [0.0, 0.0, 46.225]], "sites_fractional": [["Ga", 0.0032, 0.5015, 0.6082], ["Ga", 0.1601, 0.8283, 0.6045], ["Ga", 0.0008, 0.0005, 0.6069], ["Ga", 0.1647, 0.3339, 0.607], ["Ga", 0.3306, 0.6662, 0.6085], ["Ga", 0.3277, 0.162, 0.6075], ["Ga", 0.4968, 0.4994, 0.6067], ["Ga", 0.67, 0.8361, 0.6082], ["Ga", 0.4977, 0.0025, 0.6046], ["Ga", 0.6752, 0.3306, 0.6093], ["Ga", 0.8285, 0.6641, 0.6047], ["Ga", 0.8322, 0.1639, 0.605], ["N", 0.166, 0.6646, 0.5923], ["N", 0.3274, 0.9963, 0.5923], ["N", 0.1654, 0.1675, 0.5931], ["N", 0.3324, 0.5013, 0.5933], ["N", 0.5009, 0.8334, 0.595], ["N", 0.5031, 0.3312, 0.5962], ["N", 0.6627, 0.6668, 0.5929], ["N", 0.8342, 0.9971, 0.5926], ["N", 0.6667, 0.1668, 0.5917], ["N", 0.8346, 0.4993, 0.5941], ["N", 0.9956, 0.8322, 0.5922], ["N", 0.9978, 0.3335, 0.5932], ["Ga", 0.1665, 0.6657, 0.5506], ["Ga", 0.3324, 0.9997, 0.5503], ["Ga", 0.1663, 0.1668, 0.5509], ["Ga", 0.333, 0.5004, 0.551], ["Ga", 0.5002, 0.8327, 0.5515], ["Ga", 0.5011, 0.3329, 0.5519], ["Ga", 0.6659, 0.6671, 0.5506], ["Ga", 0.8334, 0.9991, 0.5506], ["Ga", 0.667, 0.1674, 0.5502], ["Ga", 0.8337, 0.4991, 0.5512], ["Ga", 0.9995, 0.8338, 0.5502], ["Ga", 0.0, 0.3337, 0.5509], ["N", 0.0, 0.5, 0.537], ["N", 0.1667, 0.8333, 0.537], ["N", 0.0, 0.0, 0.537], ["N", 0.1667, 0.3333, 0.537], ["N", 0.3333, 0.6667, 0.537], ["N", 0.3333, 0.1667, 0.537], ["N", 0.5, 0.5, 0.537], ["N", 0.6667, 0.8333, 0.537], ["N", 0.5, 0.0, 0.537], ["N", 0.6667, 0.3333, 0.537], ["N", 0.8333, 0.6667, 0.537], ["N", 0.8333, 0.1667, 0.537], ["Ga", 0.0, 0.5, 0.4946], ["Ga", 0.1667, 0.8333, 0.4946], ["Ga", 0.0, 0.0, 0.4946], ["Ga", 0.1667, 0.3333, 0.4946], ["Ga", 0.3333, 0.6667, 0.4946], ["Ga", 0.3333, 0.1667, 0.4946], ["Ga", 0.5, 0.5, 0.4946], ["Ga", 0.6667, 0.8333, 0.4946], ["Ga", 0.5, 0.0, 0.4946], ["Ga", 0.6667, 0.3333, 0.4946], ["Ga", 0.8333, 0.6667, 0.4946], ["Ga", 0.8333, 0.1667, 0.4946], ["N", 0.1667, 0.6667, 0.4808], ["N", 0.3333, 1.0, 0.4808], ["N", 0.1667, 0.1667, 0.4808], ["N", 0.3333, 0.5, 0.4808], ["N", 0.5, 0.8333, 0.4808], ["N", 0.5, 0.3333, 0.4808], ["N", 0.6667, 0.6667, 0.4808], ["N", 0.8333, 1.0, 0.4808], ["N", 0.6667, 0.1667, 0.4808], ["N", 0.8333, 0.5, 0.4808], ["N", 0.0, 0.8333, 0.4808], ["N", 1.0, 0.3333, 0.4808], ["Ga", 0.1667, 0.6667, 0.4384], ["Ga", 0.3333, 1.0, 0.4384], ["Ga", 0.1667, 0.1667, 0.4384], ["Ga", 0.3333, 0.5, 0.4384], ["Ga", 0.5, 0.8333, 0.4384], ["Ga", 0.5, 0.3333, 0.4384], ["Ga", 0.6667, 0.6667, 0.4384], ["Ga", 0.8333, 1.0, 0.4384], ["Ga", 0.6667, 0.1667, 0.4384], ["Ga", 0.8333, 0.5, 0.4384], ["Ga", 0.0, 0.8333, 0.4384], ["Ga", 1.0, 0.3333, 0.4384], ["N", 0.0, 0.5, 0.4246], ["N", 0.1667, 0.8333, 0.4246], ["N", 0.0, 0.0, 0.4246], ["N", 0.1667, 0.3333, 0.4246], ["N", 0.3333, 0.6667, 0.4246], ["N", 0.3333, 0.1667, 0.4246], ["N", 0.5, 0.5, 0.4246], ["N", 0.6667, 0.8333, 0.4246], ["N", 0.5, 0.0, 0.4246], ["N", 0.6667, 0.3333, 0.4246], ["N", 0.8333, 0.6667, 0.4246], ["N", 0.8333, 0.1667, 0.4246], ["Ga", 0.0, 0.5, 0.3822], ["Ga", 0.1667, 0.8333, 0.3822], ["Ga", 0.0, 0.0, 0.3822], ["Ga", 0.1667, 0.3333, 0.3822], ["Ga", 0.3333, 0.6667, 0.3822], ["Ga", 0.3333, 0.1667, 0.3822], ["Ga", 0.5, 0.5, 0.3822], ["Ga", 0.6667, 0.8333, 0.3822], ["Ga", 0.5, 0.0, 0.3822], ["Ga", 0.6667, 0.3333, 0.3822], ["Ga", 0.8333, 0.6667, 0.3822], ["Ga", 0.8333, 0.1667, 0.3822], ["N", 0.1667, 0.6667, 0.3684], ["N", 0.3333, 1.0, 0.3684], ["N", 0.1667, 0.1667, 0.3684], ["N", 0.3333, 0.5, 0.3684], ["N", 0.5, 0.8333, 0.3684], ["N", 0.5, 0.3333, 0.3684], ["N", 0.6667, 0.6667, 0.3684], ["N", 0.8333, 1.0, 0.3684], ["N", 0.6667, 0.1667, 0.3684], ["N", 0.8333, 0.5, 0.3684], ["N", 0.0, 0.8333, 0.3684], ["N", 1.0, 0.3333, 0.3684], ["H", 0.3333, 1.0, 0.3463], ["H", 0.1667, 0.1667, 0.3463], ["H", 0.3333, 0.5, 0.3463], ["H", 0.5, 0.8333, 0.3463], ["H", 0.6667, 0.6667, 0.3463], ["H", 0.6667, 0.1667, 0.3463], ["H", 0.8333, 0.5, 0.3463], ["H", 0.0, 0.8333, 0.3463], ["H", 1.0, 0.3333, 0.3463], ["Ga", 0.0025, 0.5098, 0.0009], ["Ga", 0.1675, 0.8423, 0.0006], ["Ga", 0.9993, 0.0062, 0.0013], ["Ga", 0.1721, 0.3424, 0.0021], ["Ga", 0.3356, 0.6789, 0.0003], ["Ga", 0.3342, 0.1735, 0.9989], ["Ga", 0.501, 0.5069, 0.9957], ["Ga", 0.6653, 0.8352, 0.0002], ["Ga", 0.5054, 0.0095, 0.0018], ["Ga", 0.6731, 0.3428, 0.9989], ["Ga", 0.8283, 0.6664, 0.9983], ["Ga", 0.8349, 0.1733, 0.004], ["N", 0.1689, 0.6762, 0.0145], ["N", 0.3371, 0.009, 0.0136], ["N", 0.1684, 0.1716, 0.0148], ["N", 0.3382, 0.5109, 0.013], ["N", 0.5033, 0.8416, 0.0149], ["N", 0.5025, 0.3399, 0.0115], ["N", 0.6641, 0.6681, 0.013], ["N", 0.8318, 0.0023, 0.0143], ["N", 0.6694, 0.1766, 0.0151], ["N", 0.8344, 0.506, 0.0145], ["N", 0.9951, 0.8356, 0.0129], ["N", 0.0045, 0.3426, 0.0145], ["Ga", 0.1673, 0.6679, 0.0563], ["Ga", 0.3338, 0.0014, 0.0561], ["Ga", 0.1673, 0.167, 0.0566], ["Ga", 0.3355, 0.5023, 0.0557], ["Ga", 0.5006, 0.8342, 0.0566], ["Ga", 0.5007, 0.3347, 0.0549], ["Ga", 0.6661, 0.6659, 0.0554], ["Ga", 0.8328, 0.9992, 0.0566], ["Ga", 0.6665, 0.1684, 0.0569], ["Ga", 0.8332, 0.5007, 0.0562], ["Ga", 0.9985, 0.8325, 0.0557], ["Ga", 0.0014, 0.3354, 0.0568], ["N", 0.0, 0.5, 0.07], ["N", 0.1667, 0.8333, 0.07], ["N", 0.0, 0.0, 0.07], ["N", 0.1667, 0.3333, 0.07], ["N", 0.3333, 0.6667, 0.07], ["N", 0.3333, 0.1667, 0.07], ["N", 0.5, 0.5, 0.07], ["N", 0.6667, 0.8333, 0.07], ["N", 0.5, 0.0, 0.07], ["N", 0.6667, 0.3333, 0.07], ["N", 0.8333, 0.6667, 0.07], ["N", 0.8333, 0.1667, 0.07], ["Ga", 0.0, 0.5, 0.1124], ["Ga", 0.1667, 0.8333, 0.1124], ["Ga", 0.0, 0.0, 0.1124], ["Ga", 0.1667, 0.3333, 0.1124], ["Ga", 0.3333, 0.6667, 0.1124], ["Ga", 0.3333, 0.1667, 0.1124], ["Ga", 0.5, 0.5, 0.1124], ["Ga", 0.6667, 0.8333, 0.1124], ["Ga", 0.5, 0.0, 0.1124], ["Ga", 0.6667, 0.3333, 0.1124], ["Ga", 0.8333, 0.6667, 0.1124], ["Ga", 0.8333, 0.1667, 0.1124], ["N", 0.1667, 0.6667, 0.1262], ["N", 0.3333, 1.0, 0.1262], ["N", 0.1667, 0.1667, 0.1262], ["N", 0.3333, 0.5, 0.1262], ["N", 0.5, 0.8333, 0.1262], ["N", 0.5, 0.3333, 0.1262], ["N", 0.6667, 0.6667, 0.1262], ["N", 0.8333, 1.0, 0.1262], ["N", 0.6667, 0.1667, 0.1262], ["N", 0.8333, 0.5, 0.1262], ["N", 0.0, 0.8333, 0.1262], ["N", 1.0, 0.3333, 0.1262], ["Ga", 0.1667, 0.6667, 0.1686], ["Ga", 0.3333, 1.0, 0.1686], ["Ga", 0.1667, 0.1667, 0.1686], ["Ga", 0.3333, 0.5, 0.1686], ["Ga", 0.5, 0.8333, 0.1686], ["Ga", 0.5, 0.3333, 0.1686], ["Ga", 0.6667, 0.6667, 0.1686], ["Ga", 0.8333, 1.0, 0.1686], ["Ga", 0.6667, 0.1667, 0.1686], ["Ga", 0.8333, 0.5, 0.1686], ["Ga", 0.0, 0.8333, 0.1686], ["Ga", 1.0, 0.3333, 0.1686], ["N", 0.0, 0.5, 0.1824], ["N", 0.1667, 0.8333, 0.1824], ["N", 0.0, 0.0, 0.1824], ["N", 0.1667, 0.3333, 0.1824], ["N", 0.3333, 0.6667, 0.1824], ["N", 0.3333, 0.1667, 0.1824], ["N", 0.5, 0.5, 0.1824], ["N", 0.6667, 0.8333, 0.1824], ["N", 0.5, 0.0, 0.1824], ["N", 0.6667, 0.3333, 0.1824], ["N", 0.8333, 0.6667, 0.1824], ["N", 0.8333, 0.1667, 0.1824], ["Ga", 0.0, 0.5, 0.2247], ["Ga", 0.1667, 0.8333, 0.2247], ["Ga", 0.0, 0.0, 0.2247], ["Ga", 0.1667, 0.3333, 0.2247], ["Ga", 0.3333, 0.6667, 0.2247], ["Ga", 0.3333, 0.1667, 0.2247], ["Ga", 0.5, 0.5, 0.2247], ["Ga", 0.6667, 0.8333, 0.2247], ["Ga", 0.5, 0.0, 0.2247], ["Ga", 0.6667, 0.3333, 0.2247], ["Ga", 0.8333, 0.6667, 0.2247], ["Ga", 0.8333, 0.1667, 0.2247], ["N", 0.1667, 0.6667, 0.2386], ["N", 0.3333, 1.0, 0.2386], ["N", 0.1667, 0.1667, 0.2386], ["N", 0.3333, 0.5, 0.2386], ["N", 0.5, 0.8333, 0.2386], ["N", 0.5, 0.3333, 0.2386], ["N", 0.6667, 0.6667, 0.2386], ["N", 0.8333, 1.0, 0.2386], ["N", 0.6667, 0.1667, 0.2386], ["N", 0.8333, 0.5, 0.2386], ["N", 0.0, 0.8333, 0.2386], ["N", 1.0, 0.3333, 0.2386], ["H", 0.3333, 1.0, 0.2607], ["H", 0.1667, 0.1667, 0.2607], ["H", 0.3333, 0.5, 0.2607], ["H", 0.5, 0.8333, 0.2607], ["H", 0.6667, 0.6667, 0.2607], ["H", 0.6667, 0.1667, 0.2607], ["H", 0.8333, 0.5, 0.2607], ["H", 0.0, 0.8333, 0.2607], ["H", 1.0, 0.3333, 0.2607], ["O", 0.7154, 0.3434, 0.9592], ["Al", 0.3005, 0.9691, 0.7225], ["O", 0.5377, 0.642, 0.8842], ["O", 0.2808, 0.459, 0.7942], ["O", 0.6218, 0.5853, 0.7594], ["O", 0.1718, 0.8824, 0.9617], ["Y", 0.2205, 0.4332, 0.7478], ["Al", 0.0021, 0.1929, 0.9501], ["Al", 0.2329, 0.1663, 0.7471], ["O", 0.0078, 0.5502, 0.9622], ["Al", 0.575, 0.6699, 0.7324], ["Al", 0.0144, 0.3925, 0.9022], ["Y", 0.6814, 0.9691, 0.816], ["O", 0.7282, 0.3153, 0.6486], ["O", 0.7115, 0.5588, 0.8897], ["Al", 0.2228, 0.7538, 0.6671], ["Al", 0.6731, 0.9857, 0.8967], ["Y", 0.1, 0.3852, 0.827], ["O", 0.4306, 0.1125, 0.746], ["Y", 0.607, 0.0363, 0.7335], ["Al", 0.843, 0.9597, 0.7314], ["Al", 0.9797, 0.8182, 0.6589], ["Al", 0.9577, 0.2278, 0.721], ["O", 0.4028, 0.6309, 0.7356], ["O", 0.9971, 0.7434, 0.799], ["Y", 0.1644, 0.1799, 0.6797], ["Al", 0.3219, 0.3401, 0.9424], ["O", 0.5125, 0.5385, 0.6463], ["O", 0.4626, 0.3689, 0.8551], ["O", 0.9661, 0.6878, 0.9161], ["O", 0.9022, 0.861, 0.7497], ["O", 0.1096, 0.9773, 0.9099], ["O", 0.9768, 0.3255, 0.6874], ["O", 0.6638, 0.8487, 0.7295], ["Y", 0.6815, 0.6972, 0.924], ["O", 0.147, 0.8449, 0.7404], ["O", 0.8774, 0.4309, 0.9111], ["Al", 0.0732, 0.7103, 0.8296], ["O", 0.5433, 0.161, 0.6921], ["Al", 0.7016, 0.1844, 0.9463], ["O", 0.2895, 0.31, 0.9059], ["O", 0.4147, 0.3122, 0.6875], ["O", 0.6501, 0.586, 0.8256], ["O", 0.5737, 0.7657, 0.7974], ["Al", 0.0515, 0.8125, 0.8866], ["Al", 0.1098, 0.7259, 0.7697], ["O", 0.5933, 0.0641, 0.7858], ["Y", 0.7794, 0.7401, 0.7913], ["Al", 0.6963, 0.2491, 0.7909], ["O", 0.2904, 0.9207, 0.6839], ["Y", 0.0729, 0.9982, 0.8215], ["O", 0.1915, 0.624, 0.7585], ["Al", 0.8762, 0.4023, 0.6727], ["O", 0.2245, 0.0781, 0.7143], ["O", 0.1806, 0.6321, 0.6959], ["Y", 0.3821, 0.0514, 0.7933], ["O", 0.6345, 0.8137, 0.9606], ["O", 0.5898, 0.6038, 0.6971], ["O", 0.7822, 0.9168, 0.9061], ["O", 0.9788, 0.8874, 0.8623], ["O", 0.1099, 0.2165, 0.7328], ["Y", 0.3578, 0.668, 0.8796], ["Al", 0.7936, 0.2392, 0.8554], ["O", 0.6952, 0.1401, 0.911], ["O", 0.9242, 0.0494, 0.6973], ["O", 0.9954, 0.3786, 0.7423], ["O", 0.8297, 0.1028, 0.7446], ["O", 0.5537, 0.028, 0.9622], ["Al", 0.2928, 0.3308, 0.8689], ["O", 0.014, 0.0406, 0.9604], ["O", 0.2354, 0.8328, 0.8888], ["O", 0.1978, 0.8947, 0.8356], ["Al", 0.2926, 0.6996, 0.7267], ["Y", 0.1706, 0.7134, 0.9331], ["O", 0.7862, 0.6234, 0.9593], ["Y", 0.9899, 0.0565, 0.8875], ["O", 0.0177, 0.5026, 0.6488], ["Al", 0.8821, 0.4456, 0.738], ["O", 0.994, 0.9807, 0.6474], ["Al", 0.839, 0.5141, 0.8817], ["O", 0.9771, 0.6466, 0.8615], ["Al", 0.8586, 0.5247, 0.9424], ["Al", 0.5505, 0.2769, 0.8455], ["O", 0.8657, 0.9518, 0.8093], ["Al", 0.7989, 0.0017, 0.6687], ["Al", 0.9716, 0.774, 0.7297], ["O", 0.1654, 0.341, 0.6462], ["O", 0.7296, 0.0566, 0.8609], ["Y", 0.5538, 0.3238, 0.7224], ["O", 0.4724, 0.4882, 0.9558], ["O", 0.8166, 0.2482, 0.8165], ["O", 0.9371, 0.7821, 0.6943], ["O", 0.4187, 0.8275, 0.844], ["O", 0.2931, 0.1297, 0.6465], ["O", 0.6953, 0.8346, 0.6506], ["O", 0.568, 0.2904, 0.8065], ["Al", 0.1518, 0.4713, 0.6699], ["O", 0.4971, 0.0449, 0.6431], ["O", 0.346, 0.7364, 0.962], ["Al", 0.5988, 0.5559, 0.8621], ["O", 0.0002, 0.2341, 0.9144], ["O", 0.2963, 0.6645, 0.6476], ["O", 0.1732, 0.5461, 0.9075], ["O", 0.7196, 0.3487, 0.8609], ["O", 0.3965, 0.8759, 0.7281], ["O", 0.5058, 0.852, 0.9105], ["Al", 0.5112, 0.859, 0.9483], ["Al", 0.4263, 0.4694, 0.6804], ["O", 0.143, 0.194, 0.8496], ["O", 0.215, 0.1049, 0.7835], ["Y", 0.3503, 0.6974, 0.7993], ["O", 0.7951, 0.1199, 0.6432], ["O", 0.9383, 0.6176, 0.7489], ["O", 0.8487, 0.1822, 0.9638], ["O", 0.8179, 0.6741, 0.6453], ["O", 0.7259, 0.3243, 0.7566], ["O", 0.2666, 0.4422, 0.6936], ["O", 0.3055, 0.178, 0.958], ["O", 0.2759, 0.8367, 0.7878], ["O", 0.1127, 0.7897, 0.644], ["O", 0.6842, 0.0378, 0.6894], ["Y", 0.4773, 0.4445, 0.7935], ["Al", 0.6719, 0.6711, 0.6624], ["O", 0.8029, 0.4296, 0.7037], ["Al", 0.3961, 0.0862, 0.6678], ["O", 0.2794, 0.4729, 0.8553], ["Al", 0.3392, 0.9234, 0.8577], ["Al", 0.6532, 0.1369, 0.6637], ["O", 0.1362, 0.5946, 0.822], ["O", 0.3803, 0.3393, 0.7508], ["Al", 0.1552, 0.0166, 0.9457], ["O", 0.4529, 0.0976, 0.8482], ["O", 0.9678, 0.3402, 0.8659], ["O", 0.1693, 0.3292, 0.9617]]}, "structure_after_r2scan": {"lattice_angstrom": [[9.567, 5.524, 0.0], [-9.567, 5.524, 0.0], [0.0, 0.0, 46.225]], "sites_fractional": [["Ga", 0.0021, 0.4977, 0.6085], ["Ga", 0.159, 0.8239, 0.6045], ["Ga", 0.0004, 0.9969, 0.6073], ["Ga", 0.1636, 0.3298, 0.6072], ["Ga", 0.3296, 0.6621, 0.6084], ["Ga", 0.3273, 0.1584, 0.6079], ["Ga", 0.4955, 0.4966, 0.6068], ["Ga", 0.6694, 0.8335, 0.6084], ["Ga", 0.4967, 0.9972, 0.6043], ["Ga", 0.6738, 0.3265, 0.6096], ["Ga", 0.8274, 0.6611, 0.6047], ["Ga", 0.8305, 0.1599, 0.6052], ["N", 0.1646, 0.6606, 0.5922], ["N", 0.3267, 0.9928, 0.5923], ["N", 0.1653, 0.1639, 0.5932], ["N", 0.3309, 0.4974, 0.5932], ["N", 0.5003, 0.829, 0.5946], ["N", 0.5022, 0.3284, 0.5963], ["N", 0.6618, 0.6642, 0.5929], ["N", 0.834, 0.9941, 0.5926], ["N", 0.6652, 0.1633, 0.5917], ["N", 0.8335, 0.4959, 0.5943], ["N", 0.9949, 0.8289, 0.5921], ["N", 0.9965, 0.3299, 0.5933], ["Ga", 0.1664, 0.6653, 0.5507], ["Ga", 0.3322, 0.9994, 0.5504], ["Ga", 0.1663, 0.1665, 0.5511], ["Ga", 0.3328, 0.5, 0.5512], ["Ga", 0.5002, 0.832, 0.5515], ["Ga", 0.5009, 0.3325, 0.5521], ["Ga", 0.6657, 0.667, 0.5508], ["Ga", 0.8335, 0.9988, 0.5508], ["Ga", 0.6669, 0.1672, 0.5503], ["Ga", 0.8337, 0.4987, 0.5514], ["Ga", 0.9994, 0.8335, 0.5503], ["Ga", 0.9999, 0.3334, 0.5511], ["N", 0.0, 0.5, 0.537], ["N", 0.1667, 0.8333, 0.537], ["N", 0.0, 0.0, 0.537], ["N", 0.1667, 0.3333, 0.537], ["N", 0.3333, 0.6667, 0.537], ["N", 0.3333, 0.1667, 0.537], ["N", 0.5, 0.5, 0.537], ["N", 0.6667, 0.8333, 0.537], ["N", 0.5, 0.0, 0.537], ["N", 0.6667, 0.3333, 0.537], ["N", 0.8333, 0.6667, 0.537], ["N", 0.8333, 0.1667, 0.537], ["Ga", 0.0, 0.5, 0.4946], ["Ga", 0.1667, 0.8333, 0.4946], ["Ga", 0.0, 0.0, 0.4946], ["Ga", 0.1667, 0.3333, 0.4946], ["Ga", 0.3333, 0.6667, 0.4946], ["Ga", 0.3333, 0.1667, 0.4946], ["Ga", 0.5, 0.5, 0.4946], ["Ga", 0.6667, 0.8333, 0.4946], ["Ga", 0.5, 0.0, 0.4946], ["Ga", 0.6667, 0.3333, 0.4946], ["Ga", 0.8333, 0.6667, 0.4946], ["Ga", 0.8333, 0.1667, 0.4946], ["N", 0.1667, 0.6667, 0.4808], ["N", 0.3333, 1.0, 0.4808], ["N", 0.1667, 0.1667, 0.4808], ["N", 0.3333, 0.5, 0.4808], ["N", 0.5, 0.8333, 0.4808], ["N", 0.5, 0.3333, 0.4808], ["N", 0.6667, 0.6667, 0.4808], ["N", 0.8333, 1.0, 0.4808], ["N", 0.6667, 0.1667, 0.4808], ["N", 0.8333, 0.5, 0.4808], ["N", 0.0, 0.8333, 0.4808], ["N", 1.0, 0.3333, 0.4808], ["Ga", 0.1667, 0.6667, 0.4384], ["Ga", 0.3333, 1.0, 0.4384], ["Ga", 0.1667, 0.1667, 0.4384], ["Ga", 0.3333, 0.5, 0.4384], ["Ga", 0.5, 0.8333, 0.4384], ["Ga", 0.5, 0.3333, 0.4384], ["Ga", 0.6667, 0.6667, 0.4384], ["Ga", 0.8333, 1.0, 0.4384], ["Ga", 0.6667, 0.1667, 0.4384], ["Ga", 0.8333, 0.5, 0.4384], ["Ga", 0.0, 0.8333, 0.4384], ["Ga", 1.0, 0.3333, 0.4384], ["N", 0.0, 0.5, 0.4246], ["N", 0.1667, 0.8333, 0.4246], ["N", 0.0, 0.0, 0.4246], ["N", 0.1667, 0.3333, 0.4246], ["N", 0.3333, 0.6667, 0.4246], ["N", 0.3333, 0.1667, 0.4246], ["N", 0.5, 0.5, 0.4246], ["N", 0.6667, 0.8333, 0.4246], ["N", 0.5, 0.0, 0.4246], ["N", 0.6667, 0.3333, 0.4246], ["N", 0.8333, 0.6667, 0.4246], ["N", 0.8333, 0.1667, 0.4246], ["Ga", 0.0, 0.5, 0.3822], ["Ga", 0.1667, 0.8333, 0.3822], ["Ga", 0.0, 0.0, 0.3822], ["Ga", 0.1667, 0.3333, 0.3822], ["Ga", 0.3333, 0.6667, 0.3822], ["Ga", 0.3333, 0.1667, 0.3822], ["Ga", 0.5, 0.5, 0.3822], ["Ga", 0.6667, 0.8333, 0.3822], ["Ga", 0.5, 0.0, 0.3822], ["Ga", 0.6667, 0.3333, 0.3822], ["Ga", 0.8333, 0.6667, 0.3822], ["Ga", 0.8333, 0.1667, 0.3822], ["N", 0.1667, 0.6667, 0.3684], ["N", 0.3333, 1.0, 0.3684], ["N", 0.1667, 0.1667, 0.3684], ["N", 0.3333, 0.5, 0.3684], ["N", 0.5, 0.8333, 0.3684], ["N", 0.5, 0.3333, 0.3684], ["N", 0.6667, 0.6667, 0.3684], ["N", 0.8333, 1.0, 0.3684], ["N", 0.6667, 0.1667, 0.3684], ["N", 0.8333, 0.5, 0.3684], ["N", 0.0, 0.8333, 0.3684], ["N", 1.0, 0.3333, 0.3684], ["H", 0.3333, 1.0, 0.3463], ["H", 0.1667, 0.1667, 0.3463], ["H", 0.3333, 0.5, 0.3463], ["H", 0.5, 0.8333, 0.3463], ["H", 0.6667, 0.6667, 0.3463], ["H", 0.6667, 0.1667, 0.3463], ["H", 0.8333, 0.5, 0.3463], ["H", 0.0, 0.8333, 0.3463], ["H", 1.0, 0.3333, 0.3463], ["Ga", 0.0027, 0.5072, 0.0008], ["Ga", 0.1686, 0.8398, 0.0006], ["Ga", 0.0007, 0.0038, 0.001], ["Ga", 0.1725, 0.34, 0.0017], ["Ga", 0.3363, 0.6763, 0.0004], ["Ga", 0.3348, 0.1712, 0.9989], ["Ga", 0.5016, 0.5046, 0.9955], ["Ga", 0.6662, 0.8326, 0.0], ["Ga", 0.5063, 0.0069, 0.0015], ["Ga", 0.6737, 0.34, 0.9984], ["Ga", 0.8285, 0.6629, 0.9979], ["Ga", 0.8357, 0.1713, 0.0036], ["N", 0.1696, 0.674, 0.0145], ["N", 0.3383, 0.0073, 0.0135], ["N", 0.1691, 0.1698, 0.0147], ["N", 0.3386, 0.5084, 0.0129], ["N", 0.5043, 0.8396, 0.0149], ["N", 0.5034, 0.338, 0.0114], ["N", 0.665, 0.6657, 0.013], ["N", 0.8332, 0.0005, 0.0141], ["N", 0.6703, 0.1743, 0.0149], ["N", 0.8346, 0.5033, 0.0144], ["N", 0.9959, 0.8334, 0.0128], ["N", 0.0053, 0.3404, 0.0145], ["Ga", 0.1672, 0.6677, 0.0563], ["Ga", 0.3341, 0.0014, 0.056], ["Ga", 0.1673, 0.1669, 0.0565], ["Ga", 0.3354, 0.5019, 0.0555], ["Ga", 0.5007, 0.834, 0.0565], ["Ga", 0.5009, 0.3346, 0.0547], ["Ga", 0.6661, 0.6656, 0.0553], ["Ga", 0.8329, 0.999, 0.0564], ["Ga", 0.6666, 0.1682, 0.0567], ["Ga", 0.833, 0.5004, 0.056], ["Ga", 0.9984, 0.8322, 0.0556], ["Ga", 0.0014, 0.3352, 0.0566], ["N", 0.0, 0.5, 0.07], ["N", 0.1667, 0.8333, 0.07], ["N", 0.0, 0.0, 0.07], ["N", 0.1667, 0.3333, 0.07], ["N", 0.3333, 0.6667, 0.07], ["N", 0.3333, 0.1667, 0.07], ["N", 0.5, 0.5, 0.07], ["N", 0.6667, 0.8333, 0.07], ["N", 0.5, 0.0, 0.07], ["N", 0.6667, 0.3333, 0.07], ["N", 0.8333, 0.6667, 0.07], ["N", 0.8333, 0.1667, 0.07], ["Ga", 0.0, 0.5, 0.1124], ["Ga", 0.1667, 0.8333, 0.1124], ["Ga", 0.0, 0.0, 0.1124], ["Ga", 0.1667, 0.3333, 0.1124], ["Ga", 0.3333, 0.6667, 0.1124], ["Ga", 0.3333, 0.1667, 0.1124], ["Ga", 0.5, 0.5, 0.1124], ["Ga", 0.6667, 0.8333, 0.1124], ["Ga", 0.5, 0.0, 0.1124], ["Ga", 0.6667, 0.3333, 0.1124], ["Ga", 0.8333, 0.6667, 0.1124], ["Ga", 0.8333, 0.1667, 0.1124], ["N", 0.1667, 0.6667, 0.1262], ["N", 0.3333, 1.0, 0.1262], ["N", 0.1667, 0.1667, 0.1262], ["N", 0.3333, 0.5, 0.1262], ["N", 0.5, 0.8333, 0.1262], ["N", 0.5, 0.3333, 0.1262], ["N", 0.6667, 0.6667, 0.1262], ["N", 0.8333, 1.0, 0.1262], ["N", 0.6667, 0.1667, 0.1262], ["N", 0.8333, 0.5, 0.1262], ["N", 0.0, 0.8333, 0.1262], ["N", 1.0, 0.3333, 0.1262], ["Ga", 0.1667, 0.6667, 0.1686], ["Ga", 0.3333, 1.0, 0.1686], ["Ga", 0.1667, 0.1667, 0.1686], ["Ga", 0.3333, 0.5, 0.1686], ["Ga", 0.5, 0.8333, 0.1686], ["Ga", 0.5, 0.3333, 0.1686], ["Ga", 0.6667, 0.6667, 0.1686], ["Ga", 0.8333, 1.0, 0.1686], ["Ga", 0.6667, 0.1667, 0.1686], ["Ga", 0.8333, 0.5, 0.1686], ["Ga", 0.0, 0.8333, 0.1686], ["Ga", 1.0, 0.3333, 0.1686], ["N", 0.0, 0.5, 0.1824], ["N", 0.1667, 0.8333, 0.1824], ["N", 0.0, 0.0, 0.1824], ["N", 0.1667, 0.3333, 0.1824], ["N", 0.3333, 0.6667, 0.1824], ["N", 0.3333, 0.1667, 0.1824], ["N", 0.5, 0.5, 0.1824], ["N", 0.6667, 0.8333, 0.1824], ["N", 0.5, 0.0, 0.1824], ["N", 0.6667, 0.3333, 0.1824], ["N", 0.8333, 0.6667, 0.1824], ["N", 0.8333, 0.1667, 0.1824], ["Ga", 0.0, 0.5, 0.2247], ["Ga", 0.1667, 0.8333, 0.2247], ["Ga", 0.0, 0.0, 0.2247], ["Ga", 0.1667, 0.3333, 0.2247], ["Ga", 0.3333, 0.6667, 0.2247], ["Ga", 0.3333, 0.1667, 0.2247], ["Ga", 0.5, 0.5, 0.2247], ["Ga", 0.6667, 0.8333, 0.2247], ["Ga", 0.5, 0.0, 0.2247], ["Ga", 0.6667, 0.3333, 0.2247], ["Ga", 0.8333, 0.6667, 0.2247], ["Ga", 0.8333, 0.1667, 0.2247], ["N", 0.1667, 0.6667, 0.2386], ["N", 0.3333, 1.0, 0.2386], ["N", 0.1667, 0.1667, 0.2386], ["N", 0.3333, 0.5, 0.2386], ["N", 0.5, 0.8333, 0.2386], ["N", 0.5, 0.3333, 0.2386], ["N", 0.6667, 0.6667, 0.2386], ["N", 0.8333, 1.0, 0.2386], ["N", 0.6667, 0.1667, 0.2386], ["N", 0.8333, 0.5, 0.2386], ["N", 0.0, 0.8333, 0.2386], ["N", 1.0, 0.3333, 0.2386], ["H", 0.3333, 1.0, 0.2607], ["H", 0.1667, 0.1667, 0.2607], ["H", 0.3333, 0.5, 0.2607], ["H", 0.5, 0.8333, 0.2607], ["H", 0.6667, 0.6667, 0.2607], ["H", 0.6667, 0.1667, 0.2607], ["H", 0.8333, 0.5, 0.2607], ["H", 0.0, 0.8333, 0.2607], ["H", 1.0, 0.3333, 0.2607], ["O", 0.7146, 0.3358, 0.9589], ["Al", 0.3013, 0.9539, 0.7225], ["O", 0.5337, 0.6225, 0.8841], ["O", 0.2782, 0.4406, 0.7942], ["O", 0.6202, 0.5693, 0.7592], ["O", 0.1743, 0.8761, 0.9617], ["Y", 0.2188, 0.4185, 0.7478], ["Al", 0.0027, 0.1863, 0.9497], ["Al", 0.2293, 0.1498, 0.7477], ["O", 0.0072, 0.5432, 0.9622], ["Al", 0.5756, 0.6583, 0.733], ["Al", 0.0115, 0.3798, 0.902], ["Y", 0.6821, 0.9499, 0.8156], ["O", 0.7238, 0.3049, 0.6486], ["O", 0.708, 0.5395, 0.89], ["Al", 0.2128, 0.7357, 0.6669], ["Al", 0.6708, 0.9716, 0.8964], ["Y", 0.0946, 0.3655, 0.8266], ["O", 0.4337, 0.0929, 0.7464], ["Y", 0.6068, 0.0199, 0.7351], ["Al", 0.842, 0.945, 0.732], ["Al", 0.9784, 0.8114, 0.6591], ["Al", 0.9541, 0.2117, 0.7209], ["O", 0.4021, 0.6151, 0.7354], ["O", 0.9928, 0.7226, 0.7988], ["Y", 0.1723, 0.1759, 0.6809], ["Al", 0.3217, 0.3333, 0.9424], ["O", 0.5102, 0.5359, 0.6463], ["O", 0.4578, 0.3499, 0.8551], ["O", 0.9668, 0.6782, 0.917], ["O", 0.899, 0.843, 0.7495], ["O", 0.1117, 0.9662, 0.9098], ["O", 0.9738, 0.3113, 0.687], ["O", 0.6622, 0.8372, 0.7303], ["Y", 0.6739, 0.6824, 0.9238], ["O", 0.1471, 0.8323, 0.7409], ["O", 0.8742, 0.4177, 0.911], ["Al", 0.0669, 0.6886, 0.8295], ["O", 0.5313, 0.1445, 0.691], ["Al", 0.7026, 0.1779, 0.9457], ["O", 0.2884, 0.2989, 0.9061], ["O", 0.4154, 0.3114, 0.6877], ["O", 0.6489, 0.5665, 0.8259], ["O", 0.5705, 0.7461, 0.7974], ["Al", 0.0486, 0.7963, 0.8867], ["Al", 0.1095, 0.7093, 0.7697], ["O", 0.5934, 0.0469, 0.7864], ["Y", 0.779, 0.7202, 0.7914], ["Al", 0.6949, 0.2324, 0.7911], ["O", 0.2803, 0.9009, 0.6838], ["Y", 0.0708, 0.9805, 0.822], ["O", 0.1915, 0.6089, 0.758], ["Al", 0.8724, 0.3892, 0.6728], ["O", 0.233, 0.0699, 0.7145], ["O", 0.1757, 0.6158, 0.6958], ["Y", 0.3803, 0.0332, 0.7933], ["O", 0.6346, 0.8068, 0.9606], ["O", 0.5905, 0.6016, 0.6968], ["O", 0.7782, 0.9011, 0.9059], ["O", 0.9741, 0.8698, 0.8628], ["O", 0.1095, 0.2017, 0.7325], ["Y", 0.3543, 0.6494, 0.88], ["Al", 0.7923, 0.2227, 0.8548], ["O", 0.6939, 0.1255, 0.9109], ["O", 0.9225, 0.0365, 0.6978], ["O", 0.9928, 0.3631, 0.7418], ["O", 0.8317, 0.0883, 0.7457], ["O", 0.5547, 0.0214, 0.962], ["Al", 0.2892, 0.3146, 0.869], ["O", 0.0165, 0.0353, 0.96], ["O", 0.2316, 0.8163, 0.8888], ["O", 0.1909, 0.8721, 0.8357], ["Al", 0.2918, 0.6837, 0.7262], ["Y", 0.1713, 0.7041, 0.9331], ["O", 0.7845, 0.6152, 0.9591], ["Y", 0.9868, 0.0398, 0.8878], ["O", 0.0144, 0.492, 0.649], ["Al", 0.8779, 0.4284, 0.738], ["O", 0.9943, 0.9745, 0.6475], ["Al", 0.8315, 0.4916, 0.8807], ["O", 0.9716, 0.6274, 0.8617], ["Al", 0.8604, 0.52, 0.9417], ["Al", 0.5443, 0.2564, 0.8453], ["O", 0.8649, 0.932, 0.809], ["Al", 0.7999, 0.9985, 0.6691], ["Al", 0.9715, 0.7587, 0.7298], ["O", 0.1649, 0.3323, 0.6462], ["O", 0.7274, 0.0406, 0.8605], ["Y", 0.5454, 0.3028, 0.7224], ["O", 0.4714, 0.4834, 0.9556], ["O", 0.8185, 0.2342, 0.8162], ["O", 0.941, 0.7704, 0.6943], ["O", 0.4114, 0.8054, 0.8443], ["O", 0.2943, 0.1199, 0.6467], ["O", 0.6943, 0.8318, 0.6506], ["O", 0.5645, 0.2716, 0.8065], ["Al", 0.1454, 0.4559, 0.6707], ["O", 0.4936, 0.0253, 0.6431], ["O", 0.3471, 0.7298, 0.9621], ["Al", 0.5956, 0.5363, 0.8622], ["O", 0.9986, 0.2216, 0.9139], ["O", 0.2936, 0.6562, 0.6473], ["O", 0.1696, 0.5329, 0.908], ["O", 0.7136, 0.3279, 0.8605], ["O", 0.397, 0.8598, 0.7264], ["O", 0.5036, 0.8383, 0.9103], ["Al", 0.5116, 0.8519, 0.9481], ["Al", 0.4263, 0.4673, 0.6808], ["O", 0.139, 0.176, 0.8503], ["O", 0.2123, 0.0859, 0.7837], ["Y", 0.3467, 0.678, 0.7999], ["O", 0.7903, 0.111, 0.643], ["O", 0.9387, 0.6019, 0.7484], ["O", 0.8504, 0.1779, 0.9636], ["O", 0.8148, 0.6708, 0.6451], ["O", 0.7232, 0.3067, 0.7567], ["O", 0.2628, 0.4307, 0.694], ["O", 0.3055, 0.1723, 0.9582], ["O", 0.2752, 0.8186, 0.7879], ["O", 0.1077, 0.779, 0.6434], ["O", 0.6923, 0.0416, 0.6907], ["Y", 0.4759, 0.4286, 0.7933], ["Al", 0.6695, 0.6678, 0.6623], ["O", 0.7965, 0.4107, 0.7039], ["Al", 0.3878, 0.0616, 0.667], ["O", 0.275, 0.4558, 0.8552], ["Al", 0.3333, 0.9031, 0.8575], ["Al", 0.6477, 0.1261, 0.6641], ["O", 0.1277, 0.5728, 0.8209], ["O", 0.3781, 0.3207, 0.7513], ["Al", 0.1579, 0.0096, 0.9454], ["O", 0.4454, 0.0774, 0.8478], ["O", 0.9651, 0.3284, 0.8657], ["O", 0.1691, 0.3233, 0.9614]]}, "definitions": "The barrier for holes is the channel's valence edge less the insulator's, and that for electrons is the insulator's conduction edge less the channel's. By our own rule, the glass's valence edge passes over one filled level for every 20 anions, which in oxides usually puts it 0.2 to 0.7 eV under the highest, and with nitrogen can put it further. Its conduction edge passes over up to as many empty levels that are spread over fewer than ten atoms.", "run_times": ["r²SCAN and HSE06 on the channel's crystal (4 atoms): 11 s on 16 vCPUs (Intel Xeon).", "melt, quench and vibrations of the glass with PET-MAD, 6 runs (115 atoms): 1,015 to 2,264 s each on 4 vCPUs (AMD EPYC, Intel Xeon).", "r²SCAN relaxation of the glass in the DFT code, 6 runs (115 atoms): 102 to 998 s each on 16 vCPUs (AMD EPYC, Intel Xeon).", "levels of the glass in the DFT code, once with HSE06 and twice with dielectric-dependent PBE0, 6 runs (115 atoms): 194 to 282 s each on 16 vCPUs (AMD EPYC, Intel Xeon).", "melt and quench of the insulator on the channel with PET-MAD, 10 runs (302 atoms): 1,193 to 2,043 s each on 16 vCPUs (AMD EPYC).", "r²SCAN relaxation of the stack in the DFT code, 10 runs (392 atoms): 319 to 809 s each on 16 vCPUs (AMD EPYC, Intel Xeon)."]}